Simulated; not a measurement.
{"formula": "AlN", "crystal": "AlN", "space_group": "P6_3mc", "property": "how much a point defect lowers the lattice thermal conductivity", "of": {"defect": "V on Al's site", "site": "2b (0.3333, 0.6667, 0.0017)", "charge": 1, "unpaired_electrons": 1, "guest's_distance_from_that_site_in_r²SCAN_Å": 0.06, "masses_amu": {"V": 50.9, "Al": 27.0}, "1e20_per_cm3_as_percent_of_the_atoms": 0.1}, "series": ["Defects on Al's site in AlN, at a charge of +1, as scatterers of heat", "V on Al's site in AlN, at each charge, as a scatterer of heat", "V on Al's site in different crystals, at a charge of +1, as a scatterer of heat"], "method": {"programs": "VASP 6.6.1 for the forces, phono3py 4.13 for three-phonon scattering and the Boltzmann equation, FourPhonon 1.3 for four-phonon scattering, and our own scripts for the sum over the three lowest branches, isotope scattering (by Tamura's formula), relaxations, force constants and T-matrix", "steps": ["The defect's spin and starting structure were taken from a separate search of ours in VASP, among several structures. By that search's energies in r²SCAN, set against HSE06's band edges, this is its stable charge for Fermi levels from 1.76 to 2.61 eV above the valence-band top, in a gap of 5.6 eV.", "It was relaxed in r²SCAN in supercells of 72 and 192 sites, and from r²SCAN's structure in HSE06 and in PBEsol in 72, each at that method's own lattice constants, in a uniform background charge, with its spin held. Since one k-point can distort a defect in the small supercell, r²SCAN relaxed it there with 3 symmetric ones, and the force that one alone then leaves was taken out of the other two methods' relaxations. Its distances and stretching constants are given for the large supercell in r²SCAN, and for the small one in the other two. ", "In each of those, force constants were calculated for the guest and its first neighbours, and for any far-moved or spin-bearing atoms and their neighbours, by moves of ±0.02 Å, with symmetry used for equivalent atoms. In r²SCAN's small supercell that was done for the nearest 18 atoms, out to about the second neighbours, and every method takes the outer ones' part from there. HSE06 and PBEsol take the change from the small supercell to the large one from r²SCAN. Further out, to about 9 Å, the change in the force constants comes from the defect's strain and the pure crystal's third-order constants.", "Each phonon's rate of scattering is the T-matrix's, which holds to all orders for one defect in an endless crystal (after Mingo and others, 2010). It's averaged over the defect's orientations, multiplied by the concentration, and added to the phonon's other rates. A rate that is given for a frequency is a weighted mean over the phonons within about 12% of it, each scaled to it as the fourth power (or within about 20% and as the square, for the pure crystal's). So near a sharp resonance it can be far from the rate at that very frequency. Mass and bonds interfere, so their separate parts don't add up to the whole. A resonance here is a frequency at which one scattering channel's phase shift rises through an odd multiple of π/2, where that channel scatters as strongly as it can. It may be sharp or very broad, and is counted only if the shift goes on by at least 0.1π before it falls back. The shifts are found with the crystal's spectrum smoothed over about 0.2% of its highest frequency, so a resonance that needs a sharper feature of that spectrum, such as a flat band's edge, isn't counted. In 200 tests on coarser grids of frequencies and wavevectors, 96% gave the same result within 3%. In the others the lowest resonance moved by up to 60%, or was found on only one grid.", "The pure crystal was relaxed in each method, at 0 K and with no thermal expansion. HSE06's was relaxed in r²SCAN with the hybrid's change in the forces and stress added, as found in a supercell of 72 atoms.", "Its harmonic force constants come from moving each atom by ±0.02 Å, in r²SCAN in a supercell of 192 atoms. HSE06's and PBEsol's are those, plus the method's own difference from r²SCAN in 72 atoms. Each supercell has one k-point, away from Γ, and a cutoff of 420 eV. The dipoles' long-range part has VASP's Born charges in PBEsol, and the electronic permittivity in r²SCAN from our DFT code. It's multiplied by 1.01 in HSE06 and 0.92 in PBEsol, as fitted to their distant force constants.", "Its third- and fourth-order constants were fitted to the forces in small, randomly shaken supercells, in r²SCAN and in PBEsol. HSE06 has no fit of its own. It takes r²SCAN's, with the third order multiplied by 0.99, the ratio of the two methods' cubic forces in one shaken supercell.", "The conductivity is the lattice's alone, with three-phonon, four-phonon and natural isotope scattering, and is a mean over directions unless one is named. Relaxation times were summed over a mesh of 10,625 wavevectors, except in the three lowest branches, which our own script summed over 6,000 distinct ones that crowd towards Γ. There the three- and four-phonon rates are interpolated, with the three-phonon ones near Γ calculated on meshes two and four times as fine. For longer waves than were calculated, both are taken to fall as the square of the frequency. What the full solution of the Boltzmann equation adds to the relaxation times' result was taken from a mesh of 2,025 wavevectors, and the tunnelling between branches was added."], "known_error": "This method missed our pass mark against measurements at 300 K. For 11 impurities that give few free carriers, r²SCAN's added thermal resistivity is typically off by a factor of 1.6, either way, where the mark was 1.5. The worst three are off by 2.5 to 3, and the conductivity itself typically by 22%. Of 21 pairs of their samples that differ clearly, 15 are in the right order. A twelfth impurity gave no result. It's much worse for dopants that give free carriers. For five in Si, 3C-SiC and GaN, the measured added resistivity is typically four times r²SCAN's, and can be far more, probably because the carriers' own scattering is left out. So these values aren't those of a crystal with that many free carriers. The change in the force constants is cut off beyond the nearest atoms, in every method alike. Against r²SCAN's own forces for a frozen sound wave, on ten dopants, that put the bonds' part of the scattering off by about 10% in the middle of the acoustic band, and by a typical factor of 1.5 (2.7 at worst) at the lowest frequencies tested, either way. Against published calculations of 12 defects, r²SCAN's added resistivity is within 40% for nine. For three shallow dopants it's about two to four times smaller than theirs, which we haven't explained."}, "results": {"r²SCAN": {"mean_conductivity_at_300_K_without_free_carriers_W_per_m_K": {"pure": 339, "1e17 per cm³": 339, "1e18 per cm³": 334, "1e19 per cm³": 302, "1e20 per cm³": 190, "1e21 per cm³": 73.5}, "defects_per_cm3_that_lower_it_by": {"a tenth": 8.9e+18, "half": 1.4e+20}, "with_1e20_defects_per_cm3": {"fall_at_300_K_percent": 44, "added_thermal_resistivity_at_300_K_m_K_per_kW": 2.3, "conductivity_at_300_K_with_part_of_the_scattering_W_per_m_K": {"the change of mass alone": 241, "the change of the bonds alone": 248}, "other_conductivities_W_per_m_K": {"across c, at 300 K": {"pure": 347, "with_defects": 193}, "along c, at 300 K": {"pure": 324, "with_defects": 184}, "at 200 K": {"pure": 724, "with_defects": 296}, "at 400 K": {"pure": 219, "with_defects": 142}, "at 600 K": {"pure": 129, "with_defects": 95.9}, "with boundaries that limit free paths to 20 nm, at 300 K": {"pure": 36.8, "with_defects": 30.3}, "with boundaries that limit free paths to 100 nm, at 300 K": {"pure": 103, "with_defects": 66.4}, "with boundaries that limit free paths to 1000 nm, at 300 K": {"pure": 227, "with_defects": 119}}, "below_which_half_of_the_heat_is_carried_by_relaxation_times_at_300_K": {"frequency_THz": {"pure": 5.4}, "free_path_nm": {"pure": 280}}, "mean_scattering_rates_of_phonons_at_300_K_per_ns": {"2 THz": {"by_the_defects": 0.33, "by_their_mass_alone": 0.097, "by_their_bonds_alone": 0.19, "in_the_pure_crystal": 3.2}, "3 THz": {"by_the_defects": 2.1, "by_their_mass_alone": 0.57, "by_their_bonds_alone": 0.96, "in_the_pure_crystal": 7.0}, "4 THz": {"by_the_defects": 11, "by_their_mass_alone": 2.3, "by_their_bonds_alone": 3.0, "in_the_pure_crystal": 13}, "6 THz": {"by_the_defects": 130, "by_their_mass_alone": 31, "by_their_bonds_alone": 31, "in_the_pure_crystal": 32}, "8 THz": {"by_the_defects": 73, "by_their_mass_alone": 47, "by_their_bonds_alone": 50, "in_the_pure_crystal": 63}, "12 THz": {"by_the_defects": 59, "by_their_mass_alone": 36, "by_their_bonds_alone": 36, "in_the_pure_crystal": 150}}}, "lowest_resonance": {"frequency_THz": 5.5}, "the_guest's_neighbours": [{"to": "1 N", "distance_Å": 1.88, "stretching_constant_eV_per_Å2": 12.8}, {"to": "2 N", "distance_Å": 1.9, "stretching_constant_eV_per_Å2": 11.5}, {"to": "1 N", "distance_Å": 1.92, "stretching_constant_eV_per_Å2": 10.1}], "Al's_neighbours_in_the_pure_crystal": [{"to": "3 N", "distance_Å": 1.89, "stretching_constant_eV_per_Å2": 9.0}, {"to": "1 N", "distance_Å": 1.9, "stretching_constant_eV_per_Å2": 8.2}], "principal_stiffnesses_against_moving_that_atom_alone_eV_per_Å2": {"V": [19.8, 22.5, 33.8], "Al in the pure crystal": [20.8, 23.0, 23.0]}}, "HSE06": {"mean_conductivity_at_300_K_without_free_carriers_W_per_m_K": {"pure": 334, "1e17 per cm³": 334, "1e18 per cm³": 330, "1e19 per cm³": 300, "1e20 per cm³": 192, "1e21 per cm³": 74.0}, "defects_per_cm3_that_lower_it_by": {"a tenth": 9.6e+18, "half": 1.5e+20}, "with_1e20_defects_per_cm3": {"fall_at_300_K_percent": 43, "added_thermal_resistivity_at_300_K_m_K_per_kW": 2.2, "conductivity_at_300_K_with_part_of_the_scattering_W_per_m_K": {"the change of mass alone": 238, "the change of the bonds alone": 249}, "other_conductivities_W_per_m_K": {"across c, at 300 K": {"pure": 342, "with_defects": 194}, "along c, at 300 K": {"pure": 320, "with_defects": 188}, "at 200 K": {"pure": 712, "with_defects": 299}, "at 400 K": {"pure": 216, "with_defects": 143}, "at 600 K": {"pure": 127, "with_defects": 96.1}, "with boundaries that limit free paths to 20 nm, at 300 K": {"pure": 36.8, "with_defects": 30.3}, "with boundaries that limit free paths to 100 nm, at 300 K": {"pure": 102, "with_defects": 66.6}, "with boundaries that limit free paths to 1000 nm, at 300 K": {"pure": 224, "with_defects": 121}}, "below_which_half_of_the_heat_is_carried_by_relaxation_times_at_300_K": {"frequency_THz": {"pure": 5.3}, "free_path_nm": {"pure": 280}}, "mean_scattering_rates_of_phonons_at_300_K_per_ns": {"2 THz": {"by_the_defects": 0.33, "by_their_mass_alone": 0.1, "by_their_bonds_alone": 0.2, "in_the_pure_crystal": 3.3}, "3 THz": {"by_the_defects": 2.0, "by_their_mass_alone": 0.59, "by_their_bonds_alone": 0.98, "in_the_pure_crystal": 7.1}, "4 THz": {"by_their_mass_alone": 2.4, "by_their_bonds_alone": 3.0, "in_the_pure_crystal": 14}, "6 THz": {"by_the_defects": 130, "by_their_mass_alone": 32, "in_the_pure_crystal": 32}, "8 THz": {"by_the_defects": 74, "by_their_mass_alone": 46, "by_their_bonds_alone": 46, "in_the_pure_crystal": 65}, "12 THz": {"by_the_defects": 56, "by_their_mass_alone": 36, "by_their_bonds_alone": 32, "in_the_pure_crystal": 150}}}, "lowest_resonance": {"frequency_THz": 6.0}, "the_guest's_neighbours": [{"to": "1 N", "distance_Å": 1.86, "stretching_constant_eV_per_Å2": 13.7}, {"to": "2 N", "distance_Å": 1.89, "stretching_constant_eV_per_Å2": 10.9}, {"to": "1 N", "distance_Å": 1.92, "stretching_constant_eV_per_Å2": 9.7}], "Al's_neighbours_in_the_pure_crystal": [{"to": "3 N", "distance_Å": 1.89, "stretching_constant_eV_per_Å2": 8.8}, {"to": "1 N", "distance_Å": 1.9, "stretching_constant_eV_per_Å2": 7.9}], "principal_stiffnesses_against_moving_that_atom_alone_eV_per_Å2": {"Al in the pure crystal": [20.6, 22.8, 22.8]}}, "PBEsol": {"no_result": "Relaxed in PBEsol, in the small supercell, its highest filled level lies only 0.03 eV below the lowest empty one of that spin. Its vibrations would then mix those levels, which force constants don't describe."}}, "structure": {"host": {"cell_in_Å": {"r²SCAN": {"a": 3.105, "c": 4.976}, "HSE06": {"a": 3.104, "c": 4.975}, "PBEsol": {"a": 3.113, "c": 4.982}}, "sites_in_r²SCAN": [["Al", "2b", 0.3333, 0.6667, 0.0017], ["N", "2b", 0.3333, 0.6667, 0.3833]], "starting_structure": "a measured one from the Crystallography Open Database"}, "the_guest's_place_in_r²SCAN_as_fractions_of_the_cell": [0.327, 0.664, 0.99], "nearby_atoms_in_r²SCAN_in_Å_from_the_guest_with_x_along_a_and_y_in_the_plane_of_a_and_b": [["V", 0.0, 0.0, 0.0], ["N", -1.56, -0.9, -0.52], ["N", 1.59, -0.88, -0.55], ["N", 0.03, 1.82, -0.55], ["N", 0.0, 0.0, 1.92], ["N", 0.01, 0.01, -3.0], ["Al", -1.55, -0.89, -2.47], ["Al", 1.58, -0.89, -2.47], ["Al", 0.02, 1.82, -2.47], ["Al", 1.58, -0.9, 2.55], ["Al", -1.56, 2.72, 0.06], ["Al", 0.01, 1.82, 2.55], ["Al", 1.57, -2.71, 0.06], ["Al", -3.13, 0.03, 0.07], ["Al", -1.57, -0.9, 2.56], ["Al", -1.54, -2.73, 0.07], ["Al", 3.15, 0.03, 0.07], ["Al", 1.6, 2.72, 0.07]]}, "notes": {"on all the methods": ["These values are for this defect alone, spread at random, with no clusters or precipitates. The higher concentrations may be far more than the crystal can dissolve.", "A charged defect comes with free carriers or with other defects that balance its charge, and their own scattering is left out, as is any heat that carriers conduct. For a shallow dopant, the free carriers can scatter more than the dopant does.", "The charge's pull on the ions is included only within the supercell. In 16 tests in r²SCAN, carrying it on to 11 Å by Coulomb's law typically raised the added resistivity by about 10% (from −4 to +21%), so it's probably a little low here, unless other charges screen that pull. The rates at the lowest frequencies typically rose by half, and at most nearly threefold, while some others fell. In 56 more tests it moved the lowest resonance by over 10% in about a tenth, and at most by a factor of two.", "Scattering by the defect's spin, or by its hopping between equivalent distortions, is left out.", "Spin–orbit coupling is left out.", "In r²SCAN, the added resistivity at 1e20 per cm³ changes by 1.7% without the finest mesh of wavevectors, by relaxation times, and by 6.2% if the second neighbours' own force constants come from the strain alone.", "The pure crystal's own force constants and scattering rates were calculated once beforehand, in 203 core-hours, which the runs below leave out.", "VASP prints its BRMIX warning once in a charged cell's first, rough run, since that starts from neutral atoms' density. That one is harmless."], "on HSE06": ["So these values are from a second study, with LMAXFOCKAE = 4 and PRECFOCK = Normal, which passes our test. The pure crystal's runs have our usual settings."]}, "run_times": ["r²SCAN relaxation in VASP, 3 runs (72 to 192 atoms): 923 to 4,063 s each on 32 vCPUs (AMD EPYC, Intel Xeon).", "r²SCAN relaxation in VASP (72 atoms): 166 s on 16 vCPUs (AMD EPYC).", "r²SCAN force constants in VASP, 5 runs (72 atoms): 668 to 2,759 s each on 16 vCPUs (AMD EPYC, Intel Xeon).", "the change in the force constants, and the supercell's stability, 5 runs: 1 to 2 s each on 4 vCPUs (AMD EPYC, Intel Xeon).", "r²SCAN force constants in VASP, 4 runs (192 atoms): 1,984 to 3,027 s each on 32 vCPUs (AMD EPYC, Intel Xeon).", "the T-matrix, and the Boltzmann equation in phono3py, 2 runs: 200 to 232 s each on 16 vCPUs (Intel Xeon).", "the scattering's phase shifts, for any resonances, 2 runs: 62 to 65 s each on 16 vCPUs (AMD EPYC).", "HSE06 relaxation in VASP, 2 runs (72 atoms): 3,511 to 4,600 s each on 16 vCPUs (AMD EPYC).", "HSE06 single point, with the orbitals' phases, in VASP (72 atoms): 2,954 s on 16 vCPUs (Intel Xeon).", "HSE06 relaxation in VASP, 4 runs (72 atoms): 2,912 to 4,464 s each on 32 vCPUs (AMD EPYC, Intel Xeon).", "HSE06 single point, with the orbitals' phases, in VASP (72 atoms): 2,221 s on 32 vCPUs (AMD EPYC).", "HSE06 force constants in VASP, 3 runs (72 atoms): 8,749 to 11,796 s each on 32 vCPUs (AMD EPYC, Intel Xeon).", "PBEsol relaxation in VASP, 2 runs (72 atoms): 347 to 511 s each on 16 vCPUs (AMD EPYC)."]}